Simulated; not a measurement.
{"formula": "MgFeAlO4", "space_group": "Imma", "property": "refractive index and optical absorption", "method": {"name": "r²SCAN+U by independent particles, moved to HSE06's gap, without excitons, local fields, phonons or spin–orbit coupling", "program": "dft", "known_error": "We have no test on magnets, and in our tests on 54 other crystals with direct gaps over 1.2 eV, it missed the refractive index measured below the gap by 3% on average."}, "notes": ["In a magnet one shift for all transitions is crude, and those within an ion's own shell, which colour many such crystals, are missing.", "The onsets share the error of HSE06's gap. In our tests on 44 magnetic insulators of 3d metals, HSE06 missed the measured gap, mostly an edge of absorption, by 0.7 eV on average, and was usually too wide.", "The remaining notes are on the crystal's structure and ground state.", "In our tests on oxides, the gap in r²SCAN with a U missed measured ones by 0.5 eV on average, and was about as often too wide as too narrow.", "r²SCAN+U can choose the wrong magnetic order, or give one to a crystal that really has none."], "values": {"refractive_index_at_long_wavelengths": 1.87, "electronic_permittivity": 3.51, "refractive_index_at_589_nm": 1.92, "refractive_index_at_589_nm_by_polarisation": {"along a": 1.92, "along b": 1.9, "along c": 1.94}, "birefringence_at_long_wavelengths": 0.031, "birefringence_at_589_nm": 0.036, "abbe_number": 27, "onset_of_direct_absorption_at_1_per_μm_eV": 4.33, "onset_above_band_gap_eV": 0.11, "onset_of_direct_absorption_at_10_per_μm_eV": 4.7, "direct_absorption_at_589_nm_per_μm": 0, "efficiency_of_an_ideal_solar_cell_0.5_μm_thick_by_direct_absorption_percent": 0.0}, "structure": {"cell": {"a": 5.781, "b": 5.815, "c": 8.246}, "sites": [["Mg", "4a", 0, 0, 0], ["Fe", "4e", 0, 0.25, 0.618], ["Al", "4c", 0.25, 0.25, 0.25], ["O", "8h", 0, 0.0257, 0.2488], ["O", "8i", 0.2423, 0.25, 0.0203]], "relaxed_in": "r²SCAN+U (U = 2.5 eV on Fe)", "starting_structure": "a calculated one from the Alexandria database"}, "ground_state": {"method": "r²SCAN+U", "program": "dft", "energy_above_hull_meV_per_atom": 31, "magnetic_order": "antiferromagnetic"}, "notes_on_the_results": {"notes": ["Every transition is moved up by 1.10 eV, which makes the least direct gap 4.24 eV, as in HSE06. The band gap in HSE06 is 4.22 eV, and without phonons nothing is absorbed between the two.", "The transition across r²SCAN+U's least direct gap is forbidden or nearly so: its Kane energy 2|p|²/m is under 0.01 eV. The first transition at that point whose mean Kane energy is 1 eV or more lies 2.01 eV higher.", "Some polarisation reaches 1 per μm at 4.29 eV, and at 4.38 eV all of them do, a spread of 0.09 eV. By axis, it is first reached at 4.38 eV along a, 4.33 eV along b and 4.29 eV along c. In between, the strongest absorption falls back to 1.8 per μm, at 4.37 eV.", "Up to 11 eV, the mean ε₂, smoothed by 0.1 eV, has peaks of 4.0 at 5.5 eV and 2.4 at 6.8 eV."]}, "run_times": {"this_property": ["HSE06 single point with band energies (28 atoms, 24 k-points, bands at 6 k-points, spin-polarised): 34 s on 16 vCPUs (AMD EPYC).", "r²SCAN+U single point with independent-particle optics (28 atoms, 150 k-points, 75-point k-mesh for the optics, 194 bands, k·p interpolation between the k-points, spin-polarised): 66 s on 16 vCPUs (AMD EPYC).", "r²SCAN+U single point with independent-particle optics (28 atoms, 150 k-points, 1 k-point for the optics, 60 empty bands, spin-polarised): 35 s on 16 vCPUs (Intel Xeon).", "Together these used 36 vCPU-minutes."]}}